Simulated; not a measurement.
{"formula": "ErPaMoO6", "space_group": "P4_2nm", "property": "relaxed structure and formation energy", "method": {"name": "r²SCAN", "program": "Our DFT code, and our DFT code for spin–orbit coupling", "known_error": "On compounds of Pa to Cm in our tests, with or without rVV10, it missed over 50 measured formation enthalpies by 0.07 to 0.08 eV per atom and 147 volumes by 2.2% on average. Its competing phases and elements may have used any of our builds. Put on one zero, their energies agreed within 0.13 meV per atom in nine of ten, but about one magnetic run in fifty ended in another state."}, "notes": ["A learned potential took the relaxation's first steps, and DFT finished it. No distortion of lower symmetry was looked for, except any that an order of spins or orbitals brings, so the crystal may be unstable against one.", "The values with spin–orbit coupling rest on a further run, with no atom moved and the spins started along c. All the others leave it out. With Pa to Cm we haven't tested the coupling's effect on the formation energy against measurement, and it can differ much between functionals and between programs.", "The hull is built from a list of measured and predicted phases of these elements, in the same method. Most of those were relaxed by a learned potential and then loosely by DFT, which in a few left the potential's cell as it was.", "A label such as O1 counts that element's sites, in the structure's order.", "Our list of phases has no other structure of this formula, so none was compared.", "Few compounds of Pa have been made, so a missing competing phase is likelier than usual.", "Er is calculated as trivalent, with its 4f electrons held in the core, so their moment and levels are left out. Its PAW file is pslibrary's, regenerated with an added f projector that was set by agreement with VASP.", "Protactinium has no stable isotope, so this crystal is radioactive.", "r²SCAN can choose the wrong magnetic order, or give one to a crystal that really has none."], "caution": "Some of these results are doubtful; see the notes after them.", "structure": {"cell": {"a": 4.939, "c": 10.123}, "sites": [["Er", "2a", 0, 0, 0], ["Pa", "2a", 0, 0, 0.3349], ["Mo", "2a", 0, 0, 0.6675], ["O", "4c", 0.1847, 0.1847, 0.5105], ["O", "4c", 0.1908, 0.1908, 0.8246], ["O", "4c", 0.2097, 0.2097, 0.172]], "relaxed_in": "r²SCAN", "before_relaxation": {"source": "a calculated one from the Alexandria database", "space_group": "P4_2nm", "cell": {"a": 4.992, "c": 10.242}, "sites": [["Er", "2a", 0, 0, 0], ["Pa", "2a", 0, 0, 0.3342], ["Mo", "2a", 0, 0, 0.6674], ["O", "4c", 0.1837, 0.1837, 0.5074], ["O", "4c", 0.1908, 0.1908, 0.8259], ["O", "4c", 0.2056, 0.2056, 0.1729]]}}, "values": {"formation_energy_eV_per_atom": -3.216, "energy_above_hull_meV_per_atom": 188, "band_gap_eV": 0.5, "gap_is_direct": false, "least_direct_gap_eV": 0.56, "density_g_per_cm3": 7.94, "volume_Å3_per_atom": 13.72, "magnetic_order_without_4f_moments": "ferromagnetic", "kind_of_order_is_decided_in_this_method": false, "net_moment_without_4f_moments_μB_per_formula_unit": 2.0, "formation_energy_with_spin_orbit_eV_per_atom": -3.229, "band_gap_with_spin_orbit_eV": 0.51, "dimensions_of_bonding": 3, "is_polar": true, "nearest_neighbours_Å": {"Mo–O": 2.03, "Pa–O": 2.16, "Er–O": 2.2}, "neighbours": {"Er": "6 O (2 at 2.20, 2 at 2.22 and 2 at 2.27 Å) [ErO₆ octahedron, angles 74 to 103°]", "Pa": "6 O (2 at 2.16, 2 at 2.20 and 2 at 2.21 Å) [PaO₆ octahedron, angles 72 to 102°]", "Mo": "6 O (2 at 2.03, 2 at 2.05 and 2 at 2.08 Å) [MoO₆ octahedron, angles 78 to 101°]", "O1": "1 Mo at 2.05 Å, 1 Pa at 2.20 Å and 1 Er at 2.20 Å", "O2": "1 Mo at 2.08 Å, 1 Pa at 2.16 Å and 1 Er at 2.22 Å", "O3": "1 Mo at 2.03 Å, 1 Pa at 2.21 Å and 1 Er at 2.27 Å"}, "shortest_distances_of_other_pairs_Å": {"Pa–Mo": 3.37, "Er–Mo": 3.37, "Er–Pa": 3.39}, "lowest_mixture_of_other_formulas": [{"formula": "ErPaO4", "space_group": "P4/mmm", "share_of_atoms": 0.667, "formation_energy_eV_per_atom": -4.05, "structure_is_from": "the Materials Project"}, {"formula": "MoO2", "space_group": "P2_1/c", "share_of_atoms": 0.333, "formation_energy_eV_per_atom": -2.11, "structure_is_from": "the Materials Project"}], "energy_above_that_mixture_meV_per_atom": 188}, "notes_on_the_results": {"notes": ["Through its 6 O, Er shares edges with 1 Pa and 1 Mo, and corners with 4 Pa and 4 Mo. Through its 6 O, Pa shares edges with 1 Er and 1 Mo, and corners with 4 Er and 4 Mo. Through its 6 O, Mo shares edges with 1 Er and 1 Pa, and corners with 4 Er and 4 Pa.", "The formation energy is relative to hcp Er (with weak ferromagnetic 5d moments in r²SCAN; another order or stacking of that metal may lie slightly lower), tetragonal Pa, bcc Mo and O₂ molecules.", "Formation energies here have false steps from one lanthanide to the next. In our tests against measurement, and relative to La₂O₃, the sesquioxides in plain r²SCAN are bound too weakly by 0.4 eV for each Pr, 0.25 for Nd and 0.1 for Sm, and too strongly for Tb to Tm. The steps are smaller in alloys. The energy above the hull mostly cancels these steps. These calculations overstate the lanthanides' contraction. In our r²SCAN tests against measured cells, insulators' volumes were typically 2% too large with Pr or Nd and 1 to 2% too small with Dy to Tm, against 0.5% too large with Y, La or Lu.", "The magnetic order is undecided, since an order that lay near or below parallel spins in rougher runs has no final run on this structure.", "A distortion to a lower symmetry strains the crystal by up to 0.7% and shifts atoms by up to 0.04 Å, which is averaged out in the structure that is given. Before that averaging, Mo has 6 O at 1.99 to 2.11 Å.", "The band gap is indirect, from A to R. Both edges of the gap belong to the majority spin. The least direct gap within one spin lies at R.", "Spin–orbit coupling changes the gap by at most a third, and on average narrows the direct gaps by under a third of the least one, so the bands are taken not to be inverted by it.", "The earlier builds can't add it with PAW files that hold 4f electrons in the core. The two runs' gaps are 0.51 eV with the coupling and 0.51 eV without it. The gap with the coupling is given as it stands, so its difference from the ground state's own gap includes the change of PAW data.", "Without a U, the gap in r²SCAN of a compound with moments on an open d shell can be several times too narrow."]}, "run_times": {"relaxation_and_ground_state": ["The learned potential PET-OMat, first guess at the structure, which DFT may not use (18 atoms): 7 s on 4 vCPUs (Intel Xeon).", "Our DFT code, r²SCAN single point, 5 runs (18 atoms): from 13 s (75 k-points, light settings) to 31 s (75 k-points, spin-polarised, light settings) on 4 vCPUs (Intel Xeon), summing to 1.9 min.", "Our DFT code, r²SCAN single point, 13 runs (spin-polarised): from 10 s (18 atoms, 192 k-points) to 2.6 min (36 atoms, 84 k-points) on 16 vCPUs, summing to 8.9 min.", "Our DFT code, r²SCAN relaxation, 4 runs (spin-polarised): from 30 s (18 atoms, 72 k-points, 6 steps) to 4.1 min (36 atoms, 84 k-points, 6 steps) on 16 vCPUs, summing to 8.6 min.", "Our DFT code, r²SCAN single point with band energies, 2 runs (18 atoms, 168 k-points, spin-polarised): 53 s (bands at 41 k-points) and 86 s (bands at 155 k-points) on 16 vCPUs (Intel Xeon).", "Our DFT code, r²SCAN single point with band energies (18 atoms, 48 k-points, bands at 18 k-points, spin-polarised): 85 s on 4 vCPUs (Intel Xeon).", "Our DFT code, r²SCAN+SOC single point with band energies (18 atoms, 48 k-points, bands at 18 k-points, with a search for the band edges over many further k-points): 6.8 min on 4 vCPUs (Intel Xeon).", "Together these used 6.0 vCPU-hours."]}}